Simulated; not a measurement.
{"formula": "LaSe", "space_group": "Fm-3m", "property": "relaxed structure and ground state", "method": {"name": "optB88-vdW", "program": "VASP 6.6.1", "in_general": "The crystal is relaxed with density functional theory in VASP, a plane-wave PAW code, using optB88-vdW, a nonlocal van der Waals functional, with spin. DFT starts from a learned potential's guess (PET-MAD or PET-OMat) where that lies near the starting structure, and from the starting structure too where the guess goes far. A few collinear magnetic orders are tried wherever a moment survives, and the relaxation keeps the starting symmetry unless such an order lowers it. All this is at 0 K, for perfectly ordered crystals, without zero-point energy, spin–orbit coupling or a Hubbard U. VASP gives the energies, forces and stresses, and our own optimiser moves the atoms and the cell, with the stress corrected for the finite cutoff."}, "values": {"volume_Å3_per_atom": 28.41, "density_g_per_cm3": 6.37, "formation_energy_eV_per_atom": -2.059, "band_gap_eV": 0.0, "magnetic_order": "none"}, "structure": {"cell": {"a": 6.103}, "sites": [["La", "4a", 0, 0, 0], ["Se", "4b", 0.5, 0.5, 0.5]], "relaxed_in": "optB88-vdW", "starting_structure": "a measured one from the Crystallography Open Database", "before_relaxation": {"space_group": "Fm-3m", "cell": {"a": 6.044}, "sites": [["La", "4a", 0, 0, 0], ["Se", "4b", 0.5, 0.5, 0.5]]}}, "measured": ["Measured at an unlisted temperature: a = 6.044 Å (Inorganic Materials (USSR) 5, 217, 1969; COD 1539378). The relaxed volume is 3.0% larger."], "notes_on_the_results": {"notes": ["Relaxed LaSe: space group Fm-3m, 2 atoms in the primitive cell, 28.41 Å³ per atom, 6.37 g/cm³", "Neighbours: La has 6 Se at 3.05 Å [LaSe₆ octahedron]. Se has 6 La at 3.05 Å.", "Formation energy: −2.059 eV per atom, from double hcp La (space group P6_3/mmc) and trigonal Se (space group P3_121).", "Magnetism: no moments. No lower state came from starting with parallel spins.", "Band gap (optB88-vdW): none, so it is a metal. The density of states at the Fermi level, averaged over about 0.1 eV, is 0.70 per eV per atom."]}, "run_times": {"this_calculation": ["VASP, optB88-vdW single point, 3 runs (2 atoms, light settings): from 11 s (9×9×9 k-mesh) to 20 s (9×9×9 k-mesh, spin-polarised) on 16 vCPUs (Intel Xeon), summing to 47 s.", "The learned potential PET-OMat, finite-difference Hessian to precondition DFT's relaxation, 2 runs (2 atoms): 10 to 11 s each on 4 vCPUs (AMD EPYC).", "VASP, optB88-vdW relaxation, 2 runs (2 atoms, 3 steps): 29 s (2,000 k-points) and 35 s (9×9×9 k-mesh) on 16 vCPUs.", "VASP, optB88-vdW single point with band energies (2 atoms, 9×9×9 k-mesh, bands at 72 k-points): 22 s on 16 vCPUs (Intel Xeon).", "Together these used 37 vCPU-minutes."]}}